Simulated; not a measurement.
{"formula": "C26H36N2O10Zn", "space_group": "C2", "property": "effective masses", "method": {"name": "r²SCAN+rVV10 without spin–orbit coupling or phonons, as the bare bands' conductivity masses, averaged over each edge's carriers at 300 K", "program": "The DFT code and BoltzTraP2 26.3.1"}, "notes": ["A carrier's mass is the harmonic mean over directions.", "The distance to the next band is the least at one k-point, among the states within 0.1 eV of the edge.", "A density-of-states mass gives the effective density of states at 300 K, and can lie under the conductivity mass where a band isn't parabolic.", "Values are capped at 50 mₑ. A heavier mass is only rough, and the interpolation's noise can make it far too light.", "Coordinates of k are in the reciprocal axes of the conventional cell.", "The remaining notes are on the crystal's structure and ground state.", "In a crystal of molecules, the gap in r²SCAN+rVV10 was typically 35 to 45% narrower than by G₀W₀ in our tests."], "caution": "The crystal's structure or ground state is in some doubt; see the notes after the results.", "structure": {"cell": {"a": 20.896, "b": 6.318, "c": 10.561, "beta": 104.51}, "sites": [["N", "4c", 0.2046, 0.0249, 0.3275], ["H", "4c", 0.024, 0.4029, 0.1353], ["H", "4c", 0.0388, 0.3409, 0.3788], ["H", "4c", 0.0579, 0.3031, 0.5499], ["H", "4c", 0.0506, 0.9315, 0.3705], ["H", "4c", 0.085, 0.5563, 0.1998], ["H", "4c", 0.068, 0.4715, 0.7921], ["H", "4c", 0.1028, 0.4885, 0.483], ["H", "4c", 0.074, 0.9277, 0.5438], ["H", "4c", 0.1115, 0.1763, 0.2488], ["H", "4c", 0.1253, 0.81, 0.4543], ["H", "4c", 0.1693, 0.1626, 0.5439], ["H", "4c", 0.1677, 0.6466, 0.758], ["H", "4c", 0.1972, 0.8841, 0.3678], ["H", "4c", 0.163, 0.9057, 0.1363], ["H", "4c", 0.1804, 0.91, 0.919], ["H", "4c", 0.2056, 0.1475, 0.1455], ["H", "4c", 0.2185, 0.5889, 0.1098], ["H", "4c", 0.2427, 0.7114, 0.614], ["Zn", "2a", 0, 0.7597, 0], ["C", "4c", 0.0584, 0.0718, 0.884], ["C", "4c", 0.0791, 0.3341, 0.4676], ["C", "4c", 0.0926, 0.9434, 0.4563], ["C", "4c", 0.1144, 0.3858, 0.8113], ["C", "4c", 0.1177, 0.1779, 0.8574], ["C", "4c", 0.1271, 0.1566, 0.4582], ["C", "4c", 0.1536, 0.1815, 0.3349], ["C", "4c", 0.1707, 0.4842, 0.7926], ["C", "4c", 0.189, 0.3937, 0.3401], ["C", "4c", 0.178, 0.0709, 0.883], ["C", "4c", 0.2069, -0.0092, 0.1907], ["C", "4c", 0.2314, 0.3788, 0.8211], ["C", "4c", 0.2344, 0.1709, 0.8663], ["O", "4c", 0.0032, 0.159, 0.8561], ["O", "4c", 0.0446, 0.5426, 0.1288], ["O", "4c", 0.069, 0.8878, 0.9368], ["O", "4c", 0.1618, 0.5649, 0.311], ["O", "4c", 0.2533, 0.3749, 0.3832]], "relaxed_in": "r²SCAN+rVV10", "starting_structure": "a measured one from the Crystallography Open Database"}, "values": {"electron_mass_mₑ": 13, "electron_masses_by_direction_mₑ": {"along b": 6.3, "normal to the bc plane": 19, "along c": 50}, "electron_density_of_states_mass_mₑ": 9.9, "effective_density_of_conduction_states_at_300_K_per_cm3": 7.8e+20, "conduction_bottom_at": "near k = (0, 0.33, 0.5)", "distance_to_the_next_conduction_band_eV": 0.0, "hole_mass_mₑ": 9.5, "hole_masses_by_direction_mₑ": {"along b": 3.5, "at 7° from a": 39, "at 7° from the normal to the ab plane": "over 50"}, "hole_density_of_states_mass_mₑ": 11, "effective_density_of_valence_states_at_300_K_per_cm3": 9.5e+20, "valence_top_at": "zone-boundary point k = (0.5, 0.5, 0)", "distance_to_the_next_valence_band_eV": 0.0}, "ground_state": {"method": "r²SCAN+rVV10", "program": "dft", "energy_above_hull_meV_per_atom": 132, "magnetic_order": "none"}, "notes_on_the_results": {"notes": ["Holes, whose edge lies at the zone-boundary point k = (0.5, 0.5, 0): 3.50 mₑ along b, 39.3 at 7° from a and 250 at 7° from the normal to the ab plane, with a harmonic mean of 9.53. Their density-of-states mass, with all bands and valleys, is 11.3 mₑ. At the edge's own wavevector, the next band lies 0.02 eV lower. Among the states within 0.1 eV of the edge, that vertical distance falls to zero.", "The remaining notes are on the crystal's structure and ground state.", "The crystal's relaxation moved far from the starting structure.", "Its cell's b ends 7% longer than in the measured structure from which it began, which is beyond the usual error."], "on_the_method": {"known_error": "We have no test on crystals of molecules or on bands as narrow as its electrons' and holes', whose masses depend strongly on the functional, and whose real carriers often hop as small polarons."}}, "run_times": {"this_property": ["r²SCAN+rVV10 single point with band energies, 6 runs (75 atoms, 16 k-points): from 19 s (bands at 1 k-point) to 6.5 min (bands at 320 k-points) on 16 vCPUs, summing to 15 min.", "BoltzTraP2, band interpolation and Boltzmann transport (75 atoms, 10 bands, 306 irreducible k-points): 4 s on 4 vCPUs (AMD EPYC).", "Together these used 4.1 vCPU-hours."]}}